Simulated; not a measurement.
{"film": "amorphous HfAl₂O₅", "guest": "Bi", "method": "Plane-wave PAW DFT in our DFT code, at Γ, in fixed periodic cells with one added atom of the guest. Many starts were proposed by a learned potential, and r²SCAN found every structure here, with a cutoff of 330 eV, coarse grids and a held total spin. Energies are single points at those structures, with a free spin and the program's search for lower electronic states, in r²SCAN, r²SCAN+rVV10 and PBEsol at 570 eV, and in HSE06 and DD-PBE0 at 510 eV. (The cutoffs are smooth, and the program's warnings quote their upper ends, 10% higher.) Another method may prefer another site, spin or path than r²SCAN's. DD-PBE0 is PBE0 with 1/ε∞ of exact exchange, here 0.3. A full shell with a wide gap was tested for a magnetic state only in r²SCAN. There is no spin–orbit coupling, and no thermal or zero-point term. A cell's highest filled and lowest empty Kohn–Sham levels are given where they lie at the guest, shifted for its images, which can put them outside the gap.", "cells": "The film is modelled by 6 periodic cells, with no surface, which were chosen from 8 for a low energy and a wide gap. First the learned potential PET-MAD-S 1.6 quenched them from the melt at a median rate of about 70 K/ps, with springs to keep hot anions from pairing. r²SCAN, in an earlier build of our DFT code, then aged each by keeping whichever of over 100 local disturbances lowered it, and r²SCAN+rVV10 relaxed it to zero stress. This record uses 2 of them.", "check_against_measurements": "We found no measured energy of solution or charge level to check these against. Ten ions' bonds in silica, two silicate glasses and As₂Se₃ were a mean of 3.7% from those in X-ray absorption, and mostly too long, which missed our mark of 3%. The measured ions have compensating charges nearby, which these lack, and six are in a glass of another composition.", "known_errors": "Cells scatter by a median 0.14 eV, and in 10 trials another seed's first search moved the stablest energy by a mean of 0.15 eV (each about 6% of a typical one), and at worst by 0.65 eV. In cells four times as large, 9 energies at charge +1 moved by a mean of 0.02 eV (about 1%), 16 at +2 by 0.10 eV (2%), and 10 at higher charges by 0.25 eV (5%), and at worst by 0.53 eV. About a tenth of charged sites have a potential that is centred away from the guest, and can be further off. VASP's r²SCAN, at the same structures, differed from 21 energies of solution by a mean of 0.04 eV (1.5%). A search twice as hard found a site over 0.1 eV lower for 16 of 81 charges, and ended that much higher for 3. Real films have rarer and deeper sites, and other defects, than a few small cells do, and their density may differ.", "film_alone": {"atoms_in_a_cell": {"Al": 28, "Hf": 14, "O": 70}, "density_g_per_cm3": 5.83, "r²SCAN_permittivity_at_Γ_as_a_median_of_three_cells": {"static": 13.56, "optical": 3.38}, "gap_at_Γ_eV": {"r²SCAN": 4.77, "r²SCAN+rVV10": 4.72, "PBEsol": 4.12, "HSE06": 5.89, "DD-PBE0": 7.15}}, "definitions": "An energy of solution is that of moving one atom from its own crystal (rhombohedral Bi, relaxed in each semilocal method on a dense mesh), or from the vacuum, to the lowest site found in a cell. Any electrons go to or from the middle of that method's gap. A real contact sets another Fermi level, and each eV higher adds the charge × 1 eV, so a negative energy needn't mean that the metal dissolves. A charge is the whole cell's, and needn't be the guest's oxidation state. Its images are corrected by Kumagai and Oba's scheme. Charges from −1 to +5 were tried. A learned potential relaxed over 100 starts in a cell, in its voids and its bonds, and at each charge r²SCAN relaxed the lowest few and some others. In cell 1 r²SCAN also started from low sites found there for In, Ir, Rh and Tl. In cell 2 r²SCAN also started from low sites found there for Ni, Rh and Ir. The guest replaces no atom, so a slow reaction with the film could end lower. A charge has values only if r²SCAN leaves no loose electron, hole or spin in the film in at least half of the cells, though the film's own bonds may take up or give a pair of electrons. A level under 0 or over the gap lies in a band. Two of the film's atoms count as bonded up to 0.33 Å over their covalent radii's sum, unless both are Si, Ge, B or P and they share two or more N, O or C neighbours. A bond is listed as broken or made only if their distance also changes by over 0.5 Å, and a metal's contacts with metals, Si or Ge aren't listed.", "stablest_charge_at_mid-gap": {"r²SCAN": "+3", "r²SCAN+rVV10": "+3", "PBEsol": "+3", "HSE06": "+3", "DD-PBE0": "+3"}, "its_mean_energy_of_solution_eV": {"from_its_crystal": {"r²SCAN": 1.82, "r²SCAN+rVV10": 1.45, "PBEsol": 1.44}, "from_the_free_atom": {"r²SCAN": -0.46, "r²SCAN+rVV10": -1.1, "PBEsol": -1.46, "HSE06": -0.85, "DD-PBE0": -1.06}}, "references'_moments_μB": {"the_free_atom": 3.0}, "mean_charge_levels_over_the_valence_edge_eV": {"r²SCAN": {"+3/+2": 3.09, "+2/0": 3.13, "0/−1": 3.16}, "r²SCAN+rVV10": {"+3/+2": 3.06, "+2/0": 3.12, "0/−1": 3.15}, "PBEsol": {"+3/0": 2.78, "0/−1": 2.8}, "HSE06": {"+3/−1": 3.9}, "DD-PBE0": {"+3/−1": 4.6}}, "methods_agree_on": {"the_stablest_charge": true, "the_sign_from_its_crystal": true, "the_sign_from_the_free_atom": true}, "by_charge": {"−1": {"mean_from_its_crystal_eV": {"r²SCAN": 4.79, "r²SCAN+rVV10": 4.45, "PBEsol": 4.33}, "mean_from_the_free_atom_eV": {"r²SCAN": 2.51, "r²SCAN+rVV10": 1.9, "PBEsol": 1.43, "HSE06": 2.96, "DD-PBE0": 3.05}, "r²SCAN_lowest_sites": {"cell 1": {"from_its_crystal_eV": 5.7, "charge_correction_in_that_eV": 0.06, "film's_bonds_changed": {"broken": {"Al–O": 10, "Hf–O": 7}, "made": {"Al–O": 7, "Hf–O": 7}}, "neighbours_Å": "O 2.43, O 2.50, O 2.62, Al 2.69, Hf 2.96", "guest's_Bader_charge_e": -0.5, "cell's_moment_μB": 0, "highest_filled_level": {"over_the_film's_valence_edge_eV": 2.71, "share_on_the_guest": 0.36}, "lowest_empty_level": {"over_the_film's_valence_edge_eV": 4.79, "share_on_the_guest": 0.25}}, "cell 2": {"charge_correction_in_that_eV": 0.1, "film's_bonds_changed": {"broken": {"Al–O": 1, "Hf–O": 4}, "made": {"Al–O": 1, "Hf–O": 3}}, "guest's_Bader_charge_e": -0.26, "cell's_moment_μB": 0, "highest_filled_level": {"over_the_film's_valence_edge_eV": 2.7, "share_on_the_guest": 0.44}, "lowest_empty_level": {"over_the_film's_valence_edge_eV": 4.77, "share_on_the_guest": 0.36}}}}, "0": {"mean_from_its_crystal_eV": {"r²SCAN": 4.02, "r²SCAN+rVV10": 3.65, "PBEsol": 3.59}, "mean_from_the_free_atom_eV": {"r²SCAN+rVV10": 1.11, "PBEsol": 0.69, "HSE06": 2.03, "DD-PBE0": 2.06}, "r²SCAN_lowest_sites": {"cell 1": {"film's_bonds_changed": {"broken": {"Al–O": 9, "Hf–O": 7}, "made": {"Al–O": 7, "Hf–O": 7}}, "neighbours_Å": "O 2.39, O 2.45, O 2.47, Hf 2.99", "guest's_Bader_charge_e": 0.16, "cell's_moment_μB": 1.0, "guest's_Hirshfeld_moment_μB": 0.49, "highest_filled_level": {"over_the_film's_valence_edge_eV": 2.68, "share_on_the_guest": 0.43}, "lowest_empty_level": {"over_the_film's_valence_edge_eV": 3.96, "share_on_the_guest": 0.42}}, "cell 2": {"film's_bonds_changed": {"broken": {"Al–O": 1, "Hf–O": 4}, "made": {"Al–O": 1, "Hf–O": 3}}, "neighbours_Å": "O 2.33, O 2.69, Hf 2.88, Al 2.89, Hf 2.99", "guest's_Bader_charge_e": 0.26, "cell's_moment_μB": 1.0, "guest's_Hirshfeld_moment_μB": 0.5, "highest_filled_level": {"over_the_film's_valence_edge_eV": 2.08, "share_on_the_guest": 0.44}, "lowest_empty_level": {"over_the_film's_valence_edge_eV": 3.28, "share_on_the_guest": 0.43}}}}, "+3": {"mean_from_its_crystal_eV": {"r²SCAN": 1.82, "r²SCAN+rVV10": 1.45, "PBEsol": 1.44}, "mean_from_the_free_atom_eV": {"r²SCAN": -0.46, "r²SCAN+rVV10": -1.1, "PBEsol": -1.46, "HSE06": -0.85, "DD-PBE0": -1.06}, "r²SCAN_lowest_sites": {"cell 1": {"from_its_crystal_eV": 1.86, "charge_correction_in_that_eV": 1.0, "film's_bonds_changed": {"broken": {"Al–O": 8, "Hf–O": 4}, "made": {"Al–O": 6, "Hf–O": 3}}, "neighbours_Å": "O 2.19, O 2.25, O 2.45, O 2.48, O 2.51, O 2.62", "guest's_Bader_charge_e": 1.99, "cell's_moment_μB": 0, "lowest_empty_level": {"over_the_film's_valence_edge_eV": 3.27, "share_on_the_guest": 0.46}}, "cell 2": {"charge_correction_in_that_eV": 0.89, "film's_bonds_changed": {"broken": {"Al–O": 9, "Hf–O": 11}, "made": {"Al–O": 6, "Hf–O": 12}}, "guest's_Bader_charge_e": 2.02, "cell's_moment_μB": 0}}}}, "charges_with_no_value": {"+4": "In r²SCAN a hole lies in the film, or in a new bond between its anions, in most or all of the cells.", "+5": "In r²SCAN a hole lies in the film, or in a new bond between its anions, in most or all of the cells."}, "doubts": ["Some of these results are doubtful; see the notes after them."], "notes_on_the_results": {"doubts": ["At charge −1 in cell 1, the film ends 1.50 eV lower in r²SCAN once the guest is taken out again, and that gain isn't counted.", "At charge −1 in cell 2, the film ends 0.26 eV lower in r²SCAN once the guest is taken out again, and that gain isn't counted.", "At charge 0 in cell 1, the film ends 1.50 eV lower in r²SCAN once the guest is taken out again, and that gain isn't counted.", "At charge 0 in cell 2, the film ends 0.26 eV lower in r²SCAN once the guest is taken out again, and that gain isn't counted.", "At charge +1 in cell 1, the film ends 1.50 eV lower in r²SCAN once the guest is taken out again, and that gain isn't counted.", "At charge +1 in cell 2, the film ends 0.26 eV lower in r²SCAN once the guest is taken out again, and that gain isn't counted.", "At charge +2 in cell 1, the film ends 0.12 eV lower in r²SCAN once the guest is taken out again, and that gain isn't counted.", "At charge +2 in cell 2, in r²SCAN, r²SCAN+rVV10, PBEsol, HSE06 and DD-PBE0, an electron lies in the film, away from the guest.", "At charge +3 in cell 1, a site that was lower only by the film's own settling was passed over.", "At charge +3 in cell 1, the film ends 0.12 eV lower in r²SCAN once the guest is taken out again, and that gain isn't counted."]}, "run_times": ["the guest's starting places, by geometry alone, 2 runs: 6 to 9 s each on 4 vCPUs (AMD EPYC 9755).", "relaxations with a learned potential, and not DFT, 28 runs (113 atoms): 7 to 28 s each on one shared H100.", "relaxations at each charge, in r²SCAN at the searches' cutoff, in our DFT code, 2 runs (113 atoms): 191 to 204 s each on one H100.", "relaxations at each charge, in r²SCAN at the searches' cutoff, in our DFT code, 12 runs (113 atoms): 263 to 2,116 s each on 4 vCPUs (AMD EPYC 9755).", "single points in r²SCAN, then r²SCAN+rVV10, then PBEsol, with the search for lower states, in our DFT code, 12 runs (112 to 113 atoms): 82 to 448 s each on 8 vCPUs (AMD EPYC, AMD EPYC 9755).", "single points in HSE06, then DD-PBE0, with the search for lower states, in our DFT code, 2 runs (112 atoms): 20 to 22 s each on one H200.", "relaxations of the film with the guest taken out, in r²SCAN at the searches' cutoff, in our DFT code, 4 runs (112 atoms): 93 to 649 s each on 4 vCPUs (AMD EPYC 9755).", "single points in r²SCAN, with the search for lower states, in our DFT code, 4 runs (112 atoms): 92 to 578 s each on 8 vCPUs (AMD EPYC 9755).", "single points in HSE06, then DD-PBE0, with the search for lower states, in our DFT code, 10 runs (113 atoms): 17 to 50 s each on one H100.", "the free atom in r²SCAN, in our DFT code (1 atoms): 50 s on 8 vCPUs (AMD EPYC).", "the free atom in r²SCAN+rVV10, in our DFT code (1 atoms): 84 s on 8 vCPUs (AMD EPYC).", "the free atom in PBEsol, in our DFT code (1 atoms): 26 s on 8 vCPUs (AMD EPYC).", "the free atom in HSE06, in our DFT code (1 atoms): 40 s on 8 vCPUs (AMD EPYC).", "the free atom in DD-PBE0, in our DFT code (1 atoms): 35 s on 8 vCPUs (AMD EPYC).", "the guest's own crystal, relaxed in r²SCAN, in our DFT code (2 atoms): 26 s on 8 vCPUs (AMD EPYC).", "the guest's own crystal, relaxed in r²SCAN+rVV10, in our DFT code (2 atoms): 35 s on 8 vCPUs (AMD EPYC).", "the guest's own crystal, relaxed in PBEsol, in our DFT code (2 atoms): 16 s on 8 vCPUs (AMD EPYC)."]}